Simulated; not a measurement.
{"formula": "Y3ONS2", "space_group": "C2/m", "property": "Seebeck coefficient against doping and temperature", "of": {"carriers": "holes"}, "method": {"name": "Boltzmann equation at a constant relaxation time, on r²SCAN's bands with spin–orbit coupling", "program": "The DFT code and BoltzTraP2 26.3.1", "known_error": "In our only tests with gaps over 1 eV in r²SCAN, on three oxides and TiCoSb, whose gaps reach 2.2 eV, it fell short of all 14 measured coefficients, typically by a third. Our checks add no k-points between the lines that a note describes, so a value can occasionally be off by several times what they show, above all where many bands cross near an edge, as in a supercell."}, "notes": ["Each mass is that of one parabolic band with as many holes and the same conductivity or Seebeck coefficient.", "The values without an axis are for grains of all orientations side by side. In so low a symmetry the axes are the conductivity's principal ones, which are found anew at each doping and temperature.", "While one sign of carrier conducts, the coefficient depends on how the relaxation time changes with energy, and not on its length. The second set of values has scattering in proportion to the density of states, which in doped crystals missed measurements by more, nearly always falling short, and sometimes had the wrong sign.", "The highest power factor is sought among the dopings of 10¹⁷ to 10²¹ per cm³ that give the coefficient the carriers' own sign, and leave the Fermi level within 0.5 eV of the gap.", "Doping only moves the Fermi level in the static crystal's bands, which is crude at 10²¹ per cm³. Phonon drag and polarons are left out, and whether the crystal can be so doped or so heated isn't calculated.", "The remaining notes are on the crystal's structure and ground state.", "The gap in r²SCAN is typically 20 to 30% too narrow, by our tests."], "structure": {"cell": {"a": 15.134, "b": 3.825, "c": 9.522, "beta": 99.54}, "sites": [["Y", "4i", 0.0524, 0, 0.2625], ["Y", "4i", 0.1967, 0, 0.672], ["Y", "4i", 0.3895, 0, 0.0555], ["O", "4i", 0.4599, 0, 0.8613], ["N", "4i", 0.0951, 0, 0.8055], ["S", "4i", 0.2152, 0, 0.1519], ["S", "4i", 0.3648, 0, 0.5302]], "relaxed_in": "r²SCAN", "starting_structure": "a calculated one, made by putting other elements into a structure from the Materials Project or the Crystallography Open Database and relaxing it with the learned potential PET-OMat"}, "values": {"net_doping_per_cm3": [1e+18, 1e+19, 1e+20, 1e+21], "seebeck_coefficient_microvolt_per_K": {"300 K": [564, 366, 175, 54], "600 K": [652, 454, 260, 102], "900 K": [713, 515, 319, 144]}, "seebeck_coefficient_with_scattering_by_density_of_states_microvolt_per_K": {"300 K": [532, 335, 145, 8], "600 K": [602, 404, 207, 32], "900 K": [650, 452, 254, 68]}, "seebeck_coefficient_by_axis_microvolt_per_K": {"best conducting": {"300 K": [561, 363, 173, 54], "600 K": [650, 452, 258, 98], "900 K": [708, 510, 314, 135]}, "second": {"300 K": [566, 368, 177, 53], "600 K": [653, 455, 261, 106], "900 K": [717, 519, 323, 150]}, "third": {"300 K": [583, 384, 186, 55], "600 K": [665, 467, 272, 122], "900 K": [739, 541, 346, 180]}}, "conductivity_over_relaxation_time_1e18_per_ohm_m_s": {"300 K": [0.023, 0.23, 2.2, 17], "600 K": [0.02, 0.2, 1.9, 15], "900 K": [0.015, 0.15, 1.5, 12]}, "conductivity_over_relaxation_time_by_axis_1e18_per_ohm_m_s": {"best conducting": {"300 K": [0.045, 0.44, 4.2, 33], "600 K": [0.037, 0.37, 3.6, 27], "900 K": [0.028, 0.28, 2.7, 21]}, "second": {"300 K": [0.021, 0.21, 2.0, 15], "600 K": [0.018, 0.18, 1.7, 13], "900 K": [0.014, 0.14, 1.4, 11]}, "third": {"300 K": [0.0041, 0.042, 0.42, 3.5], "600 K": [0.0039, 0.039, 0.38, 3.2], "900 K": [0.0032, 0.032, 0.32, 2.8]}}, "fermi_level_below_the_valence_band_top_eV": {"300 K": [-0.11, -0.05, 0.02, 0.18], "600 K": [-0.28, -0.16, -0.03, 0.15], "900 K": [-0.47, -0.29, -0.11, 0.1]}, "conductivity_mass_in_electron_masses": {"300 K": [1.2, 1.2, 1.3, 1.6], "600 K": [1.4, 1.4, 1.5, 1.9], "900 K": [1.9, 1.9, 1.9, 2.4]}, "seebeck_mass_in_electron_masses": {"300 K": [1.7, 1.7, 1.7, 1.8], "600 K": [1.7, 1.7, 1.7, 1.8], "900 K": [1.8, 1.8, 1.8, 1.9]}, "highest_power_factor_over_relaxation_time_1e10_W_per_m_K2_s": {"300 K": 6.9, "600 K": 17, "900 K": 24}, "doping_at_that_power_factor_per_cm3": {"300 K": 1e+20, "600 K": 4e+20, "900 K": 7e+20}, "seebeck_coefficient_at_that_power_factor_microvolt_per_K": {"300 K": 160, "600 K": 149, "900 K": 167}, "gap_of_these_bands_eV": 2.59}, "ground_state": {"method": "r²SCAN", "program": "dft", "energy_above_hull_meV_per_atom": 7, "magnetic_order": "none"}, "notes_on_the_results": {"notes": ["The bands have a gap of 2.59 eV, against a gap of 2.59 eV without spin–orbit coupling.", "Within 0.3 eV of their top, the valence bands have maxima at the zone-boundary point k = (0, 0, 0.5) (one valley), at Γ (one valley, 0.12 eV lower) and at a point near k = (0.99, 0.39, −0.5) (2 valleys, 0.28 eV lower). Here k is in the reciprocal axes of the conventional cell. Valleys with a barrier of under 15 meV between them count as one. Where two bands cross, the interpolation can make the crossing look like a valley.", "The sums count the calculated bands' states within 1.2 eV of the band edges, with BoltzTraP2's limit on the Fermi function's argument (fd._FD_XMAX) set to 60. For the second set, our script finds the mean squared velocity at each energy in bins of 0.005 meV, on up to eight randomly shifted k-meshes.", "BoltzTraP2 interpolated the bands from 717 k-points that symmetry leaves distinct, and misses further points near the edges by about 1 meV. The crystal's lattice planes lie up to 9.4 Å apart, so each k-point near a band edge was put on a line of 12 across the zone, at right angles to those planes. As a check, the sums were repeated with lines of half as many, and with a Fourier series that is smoother from one line to the next, each time with other random shifts. That changes the given tables of Seebeck coefficients and conductivities by 2% or less, with a coefficient's size taken as at least 86 μV/K and at most 500."]}, "run_times": {"this_property": ["r²SCAN+SOC single point with band energies, 3 runs (14 atoms, 36 k-points): from 22 s (bands at 146 k-points) to 59 s (bands at 192 k-points) on 16 vCPUs, summing to 1.7 min.", "r²SCAN+SOC single point with band energies, 2 runs (14 atoms, 36 k-points, bands at 189 k-points): 72 to 73 s each on 16 vCPUs (Intel Xeon).", "BoltzTraP2, band interpolation and Boltzmann transport, 3 runs (14 atoms, 10 bands): from 14 s to 16 s (both of those: 717 irreducible k-points) on 4 vCPUs (Intel Xeon), summing to 45 s.", "BoltzTraP2, band interpolation and search for valleys (14 atoms, 10 bands, 345 irreducible k-points): 4 s on 4 vCPUs (AMD EPYC).", "Together these used 70 vCPU-minutes."]}}